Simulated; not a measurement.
{"formula": "RbTi2(PO4)3", "space_group": "R-3c", "property": "electronic permittivity and Born charges", "method": {"name": "HSE06 perturbation theory, with the ions held, on the structure from r²SCAN", "program": "dft", "known_error": "In our tests of HSE06 on 19 crystals without moments, the electronic permittivity was typically 2% from the measured one, and at worst 35% too low."}, "notes": ["The indices and the reflectance, at normal incidence, hold well below the gap and above the vibrations, and the polarisability is by Clausius and Mossotti's relation. A single permittivity is a mean over directions, and the single index and the reflectance follow from the mean electronic permittivity. The principal indices are listed lowest first, and the birefringence is their spread.", "Tensors have x along a and y in the plane of a and b, and a Born tensor is that of the atom at its site's listed position, with a row for each direction of the field. An element's sites are numbered in the structure's order.", "The structure's stability wasn't tested in HSE06.", "The remaining notes are on the crystal's structure and ground state.", "In a wide-gap oxide of Ti, V, Nb, Ta, Mo or W, the gap in r²SCAN is typically 0 to 15% below the measured edge of absorption, by our tests."], "values": {"electronic_permittivity": 3.32, "refractive_index": 1.82, "principal_refractive_indices": [1.809, 1.809, 1.851], "birefringence": 0.042, "reflectance_below_the_gap": 0.085, "electronic_polarisability_Å3_per_formula_unit": 24.7, "electronic_permittivity_tensor": [[3.27, 0, 0], [0, 3.27, 0], [0, 0, 3.43]], "born_charges_e": [{"site": "Rb", "mean": 1.31, "tensor": [[1.2, 0, 0], [0, 1.2, 0], [0, 0, 1.53]]}, {"site": "Ti", "mean": 6.02, "tensor": [[5.8, -0.35, 0], [0.35, 5.8, 0], [0, 0, 6.45]]}, {"site": "P", "mean": 4.79, "tensor": [[5.11, 0, 0], [0, 4.48, -0.93], [0, -0.89, 4.79]]}, {"site": "O1", "mean": -2.42, "tensor": [[-1.48, 0.88, 0.57], [1.02, -3.65, -1.37], [0.67, -1.42, -2.14]]}, {"site": "O2", "mean": -2.2, "tensor": [[-1.53, 0.64, 0.72], [0.62, -2.41, -1.36], [0.65, -1.23, -2.66]]}]}, "structure": {"cell": {"a": 8.335, "c": 23.659}, "sites": [["Rb", "6b", 0, 0, 0], ["Ti", "12c", 0, 0, 0.1511], ["P", "18e", 0.2794, 0, 0.25], ["O", "36f", 0.0314, 0.2011, 0.898], ["O", "36f", 0.0657, 0.2121, 0.1995]], "relaxed_in": "r²SCAN", "starting_structure": "a measured one from the Crystallography Open Database"}, "ground_state": {"method": "r²SCAN", "program": "dft", "energy_above_hull_meV_per_atom": 0, "magnetic_order": "none"}, "run_times": {"this_property": ["HSE06 single point (36 atoms, 9 k-points): 15 s on 16 vCPUs (AMD EPYC).", "HSE06 DFPT permittivity and Born charges with their ground state (36 atoms, 9 k-points, further k-points of its own for the field's response): 78 s on 32 vCPUs (Intel Xeon).", "Together these used 46 vCPU-minutes."]}}